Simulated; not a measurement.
{"formula": "Mg5CdO6", "space_group": "C2/m", "property": "point defect", "of": {"defect": "interstitial H"}, "method": {"name": "r²SCAN supercell at one k-point, searched from several starting structures in PBEsol, corrected for its size, and set against HSE06's band edges", "program": "VASP 6.6.1, with our DFT code for the band edges and the permittivity, and pydefect 0.10.1 for the correction", "known_error": "Hydrogen's levels were 0.07 eV from measured ones on average in eight semiconductors, though in wide gaps it came out deep where a shallow state is also seen; formation energies were 0.5 eV off for Schottky and Frenkel pairs, nearly all in halides, and a like calculation of neutral oxygen vacancies was 0.8 eV off."}, "notes": ["Charges from +1 to −1 were calculated, in a supercell of 96 atoms whose images lie 10.6 Å apart. There, at one mean-value k-point, away from Γ, VASP relaxed twelve defect structures with PBEsol, and then, with r²SCAN, the best at each charge that the defect held. A relaxation stops, often at its first step in the second functional, once it is predicted to gain under 4 meV more in the first or 8 meV in the second, and that gain is counted. One that runs out of steps may have up to 50 meV left. The size correction (after Kumagai and Oba) uses a static permittivity of 12.3 to 13.0 by axis.", "Only its likeliest places were calculated, so a lower one may have been missed. Only the nearest neighbours are listed, so longer bonds may be left out. HSE06 often makes so wide a gap too narrow, by a few tenths of an eV or, in the widest, by over 2 eV, so levels may lie further from one edge or both than is given, and one just inside the true gap may be missed. The edges' error also passes into the formation energies of charged states, and of those with a shallow or localised carrier.", "The remaining notes are on the crystal's structure and ground state.", "The gap in r²SCAN is typically 20 to 30% too narrow, by our tests."], "values": {"host_band_gap_eV": 4.55, "stable_charges": [1, -1], "transition_levels": [{"charges": "+1/-1", "above_valence_band_eV": 3.93, "below_conduction_band_eV": 0.62}], "formation_energy_with_fermi_level_at_valence_band_top_eV": {"+1": -0.59, "-1": 7.28}, "formation_energy_with_fermi_level_in_mid_gap_eV": 1.69, "growth_for_these_energies": {"favours_the_defect": "most", "chemical_potentials_from_elements_at_0_K_eV": {"H": -0.71}, "in_equilibrium_with": ["H₂ gas at 1000 K and 1 bar"]}}, "structure": {"cell": {"a": 5.284, "b": 9.145, "c": 5.275, "beta": 109.63}, "sites": [["Mg", "2a", 0, 0, 0], ["Mg", "4g", 0, 0.3331, 0], ["Mg", "4h", 0, 0.1675, 0.5], ["Cd", "2d", 0, 0.5, 0.5], ["O", "4i", 0.2371, 0, 0.7657], ["O", "8j", 0.2373, 0.1761, 0.2434]], "relaxed_in": "r²SCAN", "starting_structure": "a calculated one from the Alexandria database"}, "ground_state": {"method": "r²SCAN", "program": "our DFT code", "energy_above_hull_meV_per_atom": 55, "magnetic_order": "none"}, "notes_on_the_results": {"notes": ["Aligned by the mean electrostatic potential, HSE06's valence-band top lies 0.81 eV below r²SCAN's, and its conduction-band bottom 0.11 eV above r²SCAN's, whose gap is 3.63 eV with the supercell's settings. Unless it is said below, a deep level stays put while those edges move, so its depth changes by that edge's shift.", "The level (+1/−1) takes more than one electron at once (negative U), and there the charge 0 lies 0.59 eV higher by a hydrogen-like estimate.", "At a charge of +1, it has 1 O at 0.97 Å. At a charge of −1, it has 3 Mg at 1.81 to 1.85 Å, 1 Cd at 1.81 Å and 2 O at 2.09 to 2.18 Å.", "H₂ is taken as no richer than at 1000 K and 1 bar, and all else is at 0 K. Steam and hydrogen's other gaseous compounds are counted only as solids at 0 K, so in a crystal that hydrogen reduces easily the true formation energy is higher. With the Fermi level less than 0.59 eV above the valence-band top its energy is below zero, so it would form until it had pushed the Fermi level back."]}, "run_times": {"this_property": ["Our DFT code, r²SCAN single point (12 atoms, 100 k-points): 6 s on 4 vCPUs (AMD EPYC).", "Our DFT code, HSE06 single point with band energies (12 atoms, 36 k-points, bands at 1 k-point): 17 s on 16 vCPUs (AMD EPYC).", "Our DFT code, r²SCAN single point with band energies (12 atoms, 180 k-points, bands at 4 k-points): 9 s on 4 vCPUs (AMD EPYC).", "Our DFT code, r²SCAN DFPT Γ-point phonons, permittivity and Born charges with their ground state (12 atoms, 100 k-points, further k-points of its own for the field's response): 24 s on 16 vCPUs (AMD EPYC).", "pydefect, finite-size charge corrections, 12 runs: 2 to 3 s each on 4 vCPUs, summing to 28 s.", "Its runs, timed or not, include those on the perfect crystal, and any on an element, but not those behind its hull of competing phases."]}}